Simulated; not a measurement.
{"property": "adsorption energy", "adsorbate": "MeSH", "adsorbate_name": "methanethiol", "adsorbate_formula": "CH4S", "surface": "dried amorphous SiO₂, with strained, exposed Si and 1.4 free OH per nm²", "series": ["Adsorption of H2S and the thiols, RSH, on dried amorphous SiO₂, with strained, exposed Si and 1.4 free OH per nm², changing the group R", "Adsorption of MeSH on amorphous SiO₂, changing how the surface is ended"], "definition": "The energy of the slab with one adsorbate, less those of the relaxed clean slab and the free adsorbate, so that a negative one means binding. It has no zero-point, thermal or spin–orbit term.", "method": "Plane-wave PAW DFT, with a dipole correction and Gaussian smearing of 0.01 eV, extrapolated to none. r²SCAN+rVV10 relaxed the slabs at a cutoff of 570 eV with the Γ point. rev-vdW-DF2, RPBE-D3, HSE06-D3 and ωB97M-V are self-consistent single points on those structures, at 510 eV (570 for ωB97M-V). D3 is the dftd3 library's, with zero damping for RPBE and Becke–Johnson damping for HSE06. The free adsorbate is in a box, at Γ. The DFT code's cutoffs are the middle of a smooth edge, and its single points have its search for lower electronic states. The slab's runs have no spin, and that with the adsorbate was tested for a magnetic state.", "slab": "The slab was cut from a glass that the learned potential PET-MAD-S 1.6 quenched from the melt, and that r²SCAN+rVV10 relaxed to zero stress. Its lower part is held, and the cut bonds there are capped with H or OH. That potential chose which silanols to condense, and annealed the top, and r²SCAN+rVV10 then chose among several forms. Its cell has 58 O, 29 Si and 8 H, and one adsorbate on one side, which is 0.69 per nm².", "search": "The learned potential PET-MAD with D3 proposed poses from 80 starts and 48 further moves. DFT took a few steps in 10 trials, and went on to relax 3. The search was for the whole molecule, and didn't look for its reactions, whose products may lie much lower. Starts were put in contact, so a barrier may lie between the gas and a structure here.", "known_errors": "Against 14 measured energies of small molecules on hydroxylated silica, r²SCAN+rVV10 failed our check. It missed them by 0.51 eV on average (95% of their mean), mostly binding too strongly, and changes between like cases by 0.30 eV (326%). The other methods' errors in the energies were 83% in rev-vdW-DF2, 78% in RPBE-D3, 101% in HSE06-D3 and 93% in ωB97M-V. All but one of those cases set a powder against the best site of a small patch of glass, which has deep hollows and strained Si. They leave out additions across a Si–O bond, by a rule made after the first results. On quartz, the one crystal, r²SCAN+rVV10's error was 5%. In 76 adsorptions of molecules on silicon and, less often, its oxide and nitride, mostly weak ones, the mean differences from our values corrected to CCSD(T) were 8% (0.05 eV) for r²SCAN+rVV10, 10% for rev-vdW-DF2, 12% for ωB97M-V, 15% for RPBE-D3 and 17% for HSE06-D3. In 70 random cases, two searches that were at least as thorough as this one differed by over 0.05 eV in five (by up to 1.2 eV, or about 50%), and in a sixth only one of them found a minimum with the molecule whole. So a lower structure is missed in a few per cent or more. In 25 cases, 1.3 to 2 times the area moved the energy by 0.02 eV on average (1%), and 0.19 at most. In 27 cases on nine crystalline faces, a slab half as thick again moved it by 0.01 eV on average (1%) and 0.08 at most, but on rutile TiO₂(110) the thickness moved it by up to 0.3 eV (12%). ", "notes": ["This is one patch of 1.5 nm² of one glass, whose sites differ from each other and from other patches'. It has strained small rings, and hollows about 5 Å deep. Its two silanols are a vicinal pair, with no hydrogen bond. One top Si is strongly flattened, and may be unusually reactive.", "The energies here count from a higher, metastable form."], "in_r²SCAN+rVV10": {"geometry": {"about": "A bond here is a distance within 0.4 Å of the sum of two covalent radii, or 0.3 Å with H.", "binding": "Its S is bonded to 1 Si of the surface.", "bonds_to_the_surface": {"adsorbate S (which had bonds to 1 C and 1 H) to surface Si (which had bonds to 4 O)": {"ang": [2.33], "bond_index_ICOBI": [0.54]}}, "height_of_its_lowest_S_over_the_outermost_O_ang": 0.8, "its_most_changed_bonds_free_and_adsorbed_ang": {"S–H": [[1.342, 1.344]], "C–H": [[1.088, 1.087], [1.088, 1.087], [1.087, 1.087]], "S–C": [[1.813, 1.813]]}, "angles_free_and_adsorbed_deg": {"at its bonded S": [[97.0], [98.8]]}, "largest_move_in_the_slab_but_for_H_ang": {"O": 0.3}, "shortest_distance_to_its_periodic_images_ang": 9.48}, "parts_of_the_energy_eV": {"straining_the_slab": 0.75, "straining_the_adsorbate": 0.01, "joining_the_two_in_those_shapes": -1.74}, "rVV10's_term_within_the_whole_eV": -0.2, "bader_charges_e": {"net_on_the_adsorbate's_atoms": 0.1, "at_its_closest_bonds_before_and_after": {"adsorbate S (which had bonds to 1 C and 1 H)": [0.02, -0.1], "surface Si (which had bonds to 4 O)": [3.31, 3.27]}}, "dipole_of_the_free_adsorbate_debye": 1.59, "shift_of_the_vacuum_level_on_adsorption_eV": -0.89, "vibrations": {"about": "Harmonic and unscaled. The slab is fixed but for atoms bonded to the adsorbate (unless 6.5 or more times as heavy as their partner), so some modes are partly the slab's. The zero-point change is with all of it fixed. The adsorbed list has only modes with over 12% of their kinetic energy on the adsorbate, so it may lack the S–Si stretching against the surface, in which mostly the slab's lighter atom moves. Modes against the surface are rough, and those under 100 cm⁻¹ aren't listed.", "free_per_cm": [3139, 3135, 3045, 2685, 1483, 1469, 1348, 1098, 976, 801, 710, 241], "adsorbed_per_cm": [3171, 3168, 3059, 2677, 1467, 1452, 1348, 1088, 993, 805, 698, 651, 545, 240, 196, 171, 101], "change_of_zero_point_energy_on_adsorption_eV": 0.08}, "other_relaxed_structures": [{"binding": "Its S is bonded to 1 Si of the surface.", "closest_bonds": ["adsorbate S (which had bonds to 1 C and 1 H) to surface Si (which had bonds to 4 O), 2.36 Å"], "energy_from_the_same_zero_eV": -0.84}, {"binding": "No atom of it is within bonding distance of the surface. It donates 1 hydrogen bond and accepts 1 hydrogen bond.", "energy_from_the_same_zero_eV": -0.61}], "structure": {"about": "In Å, from the slab's nearest atom, with z along the outward normal.", "cell_ang": [[12.048, 0.0, 0.0], [-0.184, 12.041, 0.0], [0.0, 0.0, 31.0]], "adsorbate": ["C 0.56 -2.17 2.35", "S 0.82 -0.38 2.15", "H 1.40 -2.66 1.87", "H 0.56 -2.39 3.42", "H -0.37 -2.46 1.87", "H -0.26 0.06 2.81"], "nearest_atoms_of_the_slab": ["Si 0.00 0.00 0.00", "O -0.68 1.45 0.64", "O -1.51 -0.83 0.10", "O 0.99 -1.36 -0.43", "O 2.89 -4.72 0.97", "O 3.11 -3.01 -0.89", "O 0.98 1.00 -0.94", "Si 4.04 -3.96 0.02", "Si 2.15 -1.83 -1.48", "O -1.80 -5.65 1.19", "Si -2.01 2.26 0.25", "Si 2.18 -6.17 0.56", "O -3.22 1.11 0.52"]}}, "orbital_levels_from_the_vacuum_eV": {"about": "A thin slab's edges differ from a thick crystal's, and may be those of either face. An empty level within 1.2 eV of the vacuum is left out.", "r²SCAN+rVV10": {"clean_slab_over_the_whole_zone": {"highest_filled": -8.0, "lowest_empty": -2.19}, "free_adsorbate": {"highest_filled": -5.79}, "with_the_adsorbate_on_the_mesh": {"highest_filled": -6.81, "lowest_empty": -1.4, "shares_of_those_on_the_adsorbate": [0.01, 0.3]}}, "HSE06": {"clean_slab_over_the_whole_zone": {"highest_filled": -8.93, "lowest_empty": -2.01}, "free_adsorbate": {"highest_filled": -6.43}, "with_the_adsorbate_on_the_mesh": {"highest_filled": -7.7, "lowest_empty": -1.27, "shares_of_those_on_the_adsorbate": [0.02, 0.32]}}}, "runs_below": "They are those on the slab with its adsorbate, and any that ran out of memory. The references' had like inputs, and are left out with their warnings. The first steps were stopped after six on purpose, which the DFT code can call a failure.", "run_times": ["search for poses with the learned potential PET-MAD-S 1.6.0 and D3 (101 atoms): 892 s on 16 vCPUs (Intel Xeon).", "r²SCAN+rVV10 first steps from several poses in the DFT code, 3 runs (101 atoms): 236 to 240 s each on 8 vCPUs (AMD EPYC, Intel Xeon).", "r²SCAN+rVV10 relaxation, 3 runs (101 atoms): 79 to 125 s each on 8 vCPUs (AMD EPYC).", "r²SCAN+rVV10 forces at displaced structures, for vibrations, in the DFT code (101 atoms): 1,023 s on 8 vCPUs (AMD EPYC).", "r²SCAN+rVV10 single point, 3 runs (101 atoms): 178 to 231 s each on 8 vCPUs (AMD EPYC, Intel Xeon).", "rev-vdW-DF2 and RPBE single points (101 atoms): 123 s on 8 vCPUs (Intel Xeon).", "HSE06 single point (101 atoms): 350 s on 8 vCPUs (Intel Xeon).", "run in the DFT code that needed more memory: 284 s on 8 vCPUs (AMD EPYC).", "ωB97M-V single point (101 atoms): 336 s on 16 vCPUs (AMD EPYC)."]}